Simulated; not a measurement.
{"formula": "Zr2Ni3Ir3", "space_group": "Pmmm", "property": "plasma frequency and Fermi velocity", "method": {"name": "r²SCAN", "program": "The DFT code and BoltzTraP2 26.3.1", "known_error": "In our tests on 28 metals, its plasma frequencies missed the measured ones by 13% in the median and were mostly too high, most of all in the magnets Fe and FeSn, at 1.7 and 2.6 times the measured."}, "notes": ["BoltzTraP2 interpolated the bands from 2028 irreducible k-points. The sums over the Fermi surface are at 300 K, without spin–orbit coupling. The plasma frequency is Drude's, unscreened. All electrons are taken to have one mean free path λ, which isn't calculated. Correlations that make electrons heavier are left out.", "These are the figures of the magnetic order that is given, and can change much with that order.", "The remaining notes are on the crystal's structure and ground state.", "r²SCAN can give a metal moments that are too large, or that the real one lacks, and can choose the wrong order."], "values": {"plasma_frequency_eV": 4.25, "rms_fermi_velocity_1e5_m_per_s": 4.6, "resistivity_times_mean_free_path_1e-16_ohm_m2": 13.7, "lowest_plasma_frequency_eV": 3.34, "highest_plasma_frequency_eV": 4.82, "resistivity_times_mean_free_path_along_best_axis_1e-16_ohm_m2": 10.8, "resistivity_times_mean_free_path_along_worst_axis_1e-16_ohm_m2": 23.1, "spin_polarisation_of_current_percent": -12}, "structure": {"cell": {"a": 3.893, "b": 3.88, "c": 7.598}, "sites": [["Zr", "2q", 0, 0, 0.247], ["Ni", "1b", 0.5, 0, 0], ["Ni", "2t", 0.5, 0.5, 0.247], ["Ir", "1d", 0.5, 0, 0.5], ["Ir", "1e", 0, 0.5, 0], ["Ir", "1g", 0, 0.5, 0.5]], "relaxed_in": "r²SCAN", "starting_structure": "a calculated one from the Alexandria database"}, "ground_state": {"method": "r²SCAN", "program": "dft", "energy_above_hull_meV_per_atom": 14, "magnetic_order": "ferromagnetic"}, "notes_on_the_results": {"notes": ["The plasma frequency is 4.82 eV along a, 4.45 along b and 3.34 along c, with a root mean square of 4.25.", "The resistivity times λ is 10.8 × 10⁻¹⁶ Ω m² along a, 12.0 along b and 23.1 along c, with a harmonic mean of 13.7.", "The mean plasma frequency is 2.83 eV for the majority spin and 3.17 eV for the minority spin, which add in squares. In these sums the two spins have 0.21 and 0.26 states per eV and atom, with root-mean-square velocities of 4.53 and 4.65 × 10⁵ m/s. With one relaxation time, the current's spin polarisation is 12%, in favour of the minority spin."]}, "run_times": {"this_property": ["r²SCAN single point with band energies, 11 runs (8 atoms, 800 k-points, spin-polarised): from 19 s (bands at 122 k-points) to 28 s (bands at 320 k-points) on 16 vCPUs (AMD EPYC), summing to 4.5 min.", "BoltzTraP2, band interpolation and Boltzmann transport, 4 runs (8 atoms): from 17 s (15 bands, 304 irreducible k-points) to 52 s (15 bands, 2,028 irreducible k-points) on 4 vCPUs (Intel Xeon), summing to 1.9 min.", "Together these used 79 vCPU-minutes."]}}